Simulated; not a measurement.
{"formula": "NaRaTiNbO6", "space_group": "F-43m", "property": "relaxed structure and formation energy", "method": {"name": "r²SCAN", "program": "dft", "known_error": "On oxides and halides in our tests, it missed measured formation enthalpies by 0.07 eV per atom and volumes by 1% on average."}, "notes": ["A learned potential took the relaxation's first steps, and DFT finished it. No distortion of lower symmetry was looked for, except any that an order of spins or orbitals brings, so the crystal may be unstable against one.", "The values with spin–orbit coupling rest on a further run, with no atom moved. All the others leave it out.", "The hull is built from a list of measured and predicted phases of these elements, in the same method. Most of those were relaxed by a learned potential and then loosely by DFT, which in a few left the potential's cell as it was.", "In our tests the cohesive energies of 22 transition metals missed by 0.4 eV per atom on average, and a compound carries its elements' errors in proportion.", "Our list of phases has no other structure of this formula, so none was compared.", "Nearly all the compounds of Ra from which the hull is built are copies of like elements' compounds, so a missing competing phase is likelier than usual.", "Radium has no stable isotope, so this crystal is radioactive.", "The gap in r²SCAN is typically 20 to 30% too narrow, by our tests."], "values": {"formation_energy_eV_per_atom": -2.973, "energy_above_hull_meV_per_atom": 53, "cohesive_energy_eV_per_atom": 6.04, "band_gap_eV": 2.05, "gap_is_direct": true, "least_direct_gap_eV": 2.05, "density_g_per_cm3": 6.3, "volume_Å3_per_atom": 12.8, "magnetic_order": "none", "formation_energy_with_spin_orbit_eV_per_atom": -2.973, "band_gap_with_spin_orbit_eV": 2.02, "least_direct_gap_with_spin_orbit_eV": 2.02, "dimensions_of_bonding": 3, "is_polar": false, "nearest_neighbours_Å": {"Ti–O": 1.99, "Nb–O": 2.01, "Na–O": 2.83, "Ra–O": 2.83}, "neighbours": {"Na": "12 O at 2.83 Å [NaO₁₂ cuboctahedron]", "Ra": "12 O at 2.83 Å [RaO₁₂ cuboctahedron]", "Ti": "6 O at 1.99 Å [TiO₆ octahedron]", "Nb": "6 O at 2.01 Å [NbO₆ octahedron]", "O": "1 Ti at 1.99 Å, 1 Nb at 2.01 Å (Ti–O–Nb 180°), 2 Na at 2.83 Å and 2 Ra at 2.83 Å"}, "shortest_distances_of_other_pairs_Å": {"Na–Ti": 3.46, "Na–Nb": 3.46, "Ra–Ti": 3.46, "Ra–Nb": 3.46}, "lowest_mixture_of_other_formulas": [{"formula": "Ra5Nb4O15", "space_group": "P-3m1", "share_of_atoms": 0.32, "formation_energy_eV_per_atom": -3.122, "structure_is_by_analogy": true}, {"formula": "RaTi2O5", "space_group": "Pnma", "share_of_atoms": 0.267, "formation_energy_eV_per_atom": -3.345, "structure_is_by_analogy": true}, {"formula": "NaNbO3", "space_group": "R3c", "share_of_atoms": 0.233, "formation_energy_eV_per_atom": -2.741, "structure_is_from": "the Materials Project"}, {"formula": "Na8Ti5O14", "space_group": "P-1", "share_of_atoms": 0.18, "formation_energy_eV_per_atom": -2.755, "structure_is_from": "the Materials Project"}], "energy_above_that_mixture_meV_per_atom": 53}, "structure": {"cell": {"a": 8}, "sites": [["Na", "4a", 0, 0, 0], ["Ra", "4b", 0.5, 0.5, 0.5], ["Ti", "4c", 0.25, 0.25, 0.25], ["Nb", "4d", 0.75, 0.75, 0.75], ["O", "24g", 0.0009, 0.25, 0.25]], "relaxed_in": "r²SCAN", "before_relaxation": {"source": "a guess, made by putting other elements into another crystal's structure, with its cell estimated from like compounds, by learned potentials and a fit to DFT's volumes", "space_group": "F-43m", "cell": {"a": 7.981}, "sites": [["Na", "4a", 0, 0, 0], ["Ra", "4b", 0.5, 0.5, 0.5], ["Ti", "4c", 0.25, 0.25, 0.25], ["Nb", "4d", 0.75, 0.75, 0.75], ["O", "24g", 0.0013, 0.25, 0.25]]}}, "notes_on_the_results": {"notes": ["Through its 12 O, Na shares faces with 6 Ra, 4 Ti and 4 Nb, and corners with 12 Na. Through its 12 O, Ra shares faces with 6 Na, 4 Ti and 4 Nb, and corners with 12 Ra. Through its 6 O, Ti shares faces with 4 Na and 4 Ra, and corners with 6 Nb. Through its 6 O, Nb shares faces with 4 Na and 4 Ra, and corners with 6 Ti.", "The formation energy is relative to bcc Na, bcc Ra, ω-Ti (lower in r²SCAN than its usual form), bcc Nb and O₂ molecules.", "The relaxed crystal is itself among the listed phases, one built by analogy with a form of NaBaTiNbO₆.", "No moments survive from a start with parallel spins.", "The band gap is direct, at Γ."]}, "run_times": {"relaxation_and_ground_state": ["The learned potential PET-MAD, first guess at the structure, which DFT may not use (10 atoms): 8 s on 4 vCPUs (Intel Xeon).", "r²SCAN single point, 3 runs (10 atoms): from 5 s (4×4×4 k-mesh) to 14 s (4×4×4 k-mesh, spin-polarised) on 4 vCPUs (Intel Xeon), summing to 29 s.", "r²SCAN relaxation (10 atoms, 4×4×4 k-mesh, 4 steps): 19 s on 4 vCPUs (Intel Xeon).", "r²SCAN single point with band energies, 2 runs (10 atoms, 4×4×4 k-mesh): 7 s (bands at 2 k-points) and 12 s (bands at 32 k-points) on 4 vCPUs (Intel Xeon).", "r²SCAN+SOC single point with band energies (10 atoms, 4×4×4 k-mesh, bands at 5 k-points): 29 s on 4 vCPUs (Intel Xeon).", "Together these used 6.9 vCPU-minutes."]}}